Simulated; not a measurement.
{"formula": "Sc4Co2Pd", "space_group": "R-3m", "property": "orbital make-up of the electronic states", "method": {"name": "r²SCAN, with Löwdin's projections of the states", "program": "our DFT code", "known_error": "In our tests on 61 crystals, our DFT code and VASP agreed within 0.05 eV on a centre and 1 point on a share nine times in ten, but another choice of orbitals often changes a share by 10 to 60% of itself, and typically moves a centre by 0.1 eV, or by 0.3 for an early metal's d and 0.7 for a metal's p."}, "notes": ["Our DFT code projects the states on free atoms' orbitals, made orthogonal by Löwdin's method, and our own script averages over energy, so counts and shares are approximate.", "A shell's centre is the mean energy of the middle 80% of its filled states, over all its element's atoms, and its marks are the means around their 10% and 90% points. Its count includes its share of the bonds, so a formally empty shell has one too.", "Energies are from the Fermi level, and states are counted down to −12 eV, or −17 for Sc 3d. A shell may have gaps between its marks, so its centre is a mean and needn't be a level. Weight in a distant band can pull a mark far out, and the centre too.", "Densities of states are of both spins, and are converged to about 5%, except beside narrow peaks and in dips. Those at the Fermi level are averaged over about 0.1 eV, so beside a steep edge they take in its tail.", "The rest of the states lies in shells that aren't named, such as most elements' outer s, or in no orbital, as between the atoms. Most metals' empty p shells aren't projected on, so their neighbours' counts and shares take in part of that weight.", "The d shell of Sc is wide enough to take in part of the neighbours' states, so its weight in the filled states and at the Fermi level can be too high.", "The remaining notes are on the crystal's structure and ground state.", "r²SCAN puts the magnetic metals Cr, Fe and Co too low in energy beside many of their compounds, so one that has been made can seem unstable, most of all where that element is among its competing phases."], "caution": "The crystal's structure or ground state is in some doubt; see the notes after the results.", "structure": {"cell": {"a": 4.47, "c": 21.605}, "sites": [["Sc", "6c", 0, 0, 0.1297], ["Sc", "6c", 0, 0, 0.3813], ["Co", "6c", 0, 0, 0.2534], ["Pd", "3a", 0, 0, 0]], "relaxed_in": "r²SCAN", "starting_structure": "a calculated one from the Alexandria database"}, "values": {"filled_shells": {"Sc 3d": {"electrons_per_atom": 1.9, "centre_eV": -1.61, "lower_mark_eV": -3.9, "upper_mark_eV": -0.3}, "Co 3d": {"electrons_per_atom": 8.0, "centre_eV": -1.58, "lower_mark_eV": -2.4, "upper_mark_eV": -0.9}, "Pd 4d": {"electrons_per_atom": 9.2, "centre_eV": -3.93, "lower_mark_eV": -4.5, "upper_mark_eV": -2.6}}, "states_at_the_fermi_level_per_eV_per_atom": 0.5, "mean_states_per_eV_per_atom_in_ranges_from_the_fermi_level": {"−1.5 to 0 eV": 1.26, "−0.3 to 0 eV": 0.59, "0 to 0.3 eV": 0.49, "0 to 1.5 eV": 0.86}, "shares_at_the_fermi_level_percent": {"Sc 3d": 54, "Co 3d": 13, "Pd 4d": 2, "the rest": 31}, "states_at_the_fermi_level_per_eV_per_atom_of_its_element": {"Sc 3d": 0.47, "Co 3d": 0.22, "Pd 4d": 0.052}}, "ground_state": {"method": "r²SCAN", "program": "our DFT code", "energy_above_hull_meV_per_atom": 115, "magnetic_order": "antiferromagnetic"}, "notes_on_the_results": {"notes": ["Within 1.5 eV of the Fermi level the density of states, per eV and atom and averaged over about 0.1 eV, is highest (2.78) at −1.25 eV. It stays above half of that from −1.98 to −1.02 eV, which reaches beyond those 1.5 eV. Within 1.5 eV of the Fermi level it is lowest (0.45) at +0.40 eV.", "The remaining notes are on the crystal's structure and ground state.", "Only some starts reach its moments, and DFT often gives such a metal moments that the real one lacks, so this one's may not be real.", "In its magnetic order, a distortion strains the crystal by up to 0.6% and shifts atoms by up to 0.01 Å, which is averaged out in the structure that is given."]}, "run_times": {"this_property": ["Our DFT code, r²SCAN single point with density of states, 2 runs (14 atoms, 320 k-points, 2,025-point k-mesh for the density of states, spin-polarised): 2.5 to 2.8 min each on 16 vCPUs (AMD EPYC)."]}}